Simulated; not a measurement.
{"formula": "Ca3IrO6", "space_group": "R-3", "property": "phonon spectrum", "method": {"name": "harmonic phonons by finite displacements in r²SCAN", "program": "The DFT code for the forces and phonopy 4.13 for the interpolation, with our own scripts for the force constants and sums", "known_error": "In our tests of r²SCAN on magnetic insulators, mostly with a U, the highest optical frequency at Γ, without any longitudinal shift, was typically 1% from the measured one and at worst 35% (17 crystals), and the entropy, which lacks the spins' part, up to 22% too low (4)."}, "notes": ["The force constants are from frozen waves at 4 distinct wavevectors, on a superlattice that is at least 13 Å across.", "The LO–TO splitting is from Born charges and ε∞ found by perturbation theory with PBEsol+U, on the crystal as relaxed in PBEsol+U, with a U of 2.5 eV on Ir, so the longitudinal modes and the highest frequency are less sure than the rest.", "The sums over the modes are given whether or not the crystal survives to each temperature, and leave out anharmonicity, thermal expansion and the spins' part.", "The forces are those of its calculated ferrimagnetic order at 0 K.", "An instability between the calculated wavevectors could be missed, as could a weak one to a uniform strain.", "The Debye temperature is that of a Debye spectrum with the same mean frequency, and can lie far from the usual one, which rests on the sound waves.", "The dispersion's lines are in the reciprocal axes of the conventional cell, and run from Γ up to the wave that doubles the primitive cell. A point with * is interpolated, which is least sure for the lowest branches, and can make a real mode imaginary. At ζ = 0 the longitudinal modes have their shift for that direction.", "Wavevectors q are in the reciprocal axes of the conventional cell.", "The values leave out spin–orbit coupling.", "The remaining notes are on the crystal's structure and ground state.", "With spin–orbit coupling a gap in r²SCAN is usually too narrow, so it needn't be nearer the real one than the gap without.", "The magnetic orders were compared without spin–orbit coupling, which is strong on Ir, and can change which is lowest.", "r²SCAN can choose the wrong magnetic order, or give one to a crystal that really has none."], "caution": "The crystal's structure or ground state is in some doubt; see the notes after the results.", "structure": {"cell": {"a": 9.363, "c": 10.912}, "sites": [["Ca", "18f", 0.042, 0.2697, 0.204], ["Ir", "3a", 0, 0, 0], ["Ir", "3b", 0, 0, 0.5], ["O", "18f", 0.027, 0.1786, 0.8956], ["O", "18f", 0.027, 0.1861, 0.4034]], "relaxed_in": "r²SCAN", "starting_structure": "a calculated one from the Open Quantum Materials Database"}, "values": {"has_imaginary_modes": false, "highest_frequency_cm-1": 729, "optical_frequencies_at_gamma_cm-1": [105, 112, 112, 159, 159, 185, 186, 186, 191, 198, 216, 219, 219, 227, 227, 234, 234, 236, 251, 251, 259, 259, 269, 291, 291, 292, 320, 324, 324, 342, 342, 344, 362, 380, 390, 390, 392, 399, 404, 404, 417, 436, 436, 441, 441, 546, 562, 562, 568, 568, 586, 595, 595, 621, 621, 706, 729], "frequencies_at_zone_boundary_cm-1": {"q = (1/2, 0, 1/2)": [69, 71, 79, 85, 119, 123, 150, 152, 166, 179, 181, 188, 199, 199, 203, 208, 224, 230, 237, 239, 245, 254, 256, 260, 266, 269, 280, 304, 304, 313, 325, 332, 333, 342, 350, 373, 379, 386, 394, 397, 400, 403, 418, 433, 435, 441, 444, 455, 544, 552, 565, 569, 588, 588, 600, 609, 669, 684, 709, 724], "q = (0, 1/2, 1)": [77, 89, 96, 100, 118, 130, 134, 146, 152, 168, 176, 183, 194, 201, 209, 218, 226, 229, 236, 239, 246, 250, 262, 265, 267, 277, 283, 289, 295, 316, 320, 321, 331, 337, 350, 373, 376, 389, 394, 394, 401, 412, 413, 433, 438, 446, 447, 454, 549, 550, 559, 570, 586, 603, 607, 616, 675, 688, 709, 725], "q = (0, 0, 3/2)": [102, 104, 104, 106, 106, 119, 139, 139, 149, 149, 164, 184, 198, 198, 212, 212, 227, 236, 236, 248, 250, 257, 257, 267, 267, 273, 273, 282, 303, 318, 324, 324, 326, 326, 367, 371, 375, 384, 392, 392, 395, 395, 409, 434, 447, 447, 449, 449, 543, 543, 565, 565, 599, 642, 642, 651, 651, 662, 710, 725]}, "dispersion_cm-1": {"(ζ, 0, 0)": {"ζ = 0": [0, 0, 0, 105, 112, 112, 159, 160, 185, 186, 186, 191, 199, 216, 219, 219, 227, 227, 234, 236, 245, 251, 259, 259, 266, 269, 291, 291, 292, 320, 324, 325, 342, 342, 344, 362, 380, 390, 392, 399, 404, 404, 417, 429, 436, 441, 441, 453, 546, 562, 568, 568, 585, 590, 595, 621, 621, 667, 706, 729], "ζ = 3/4*": [80, 88, 91, 102, 121, 130, 136, 137, 158, 167, 172, 186, 189, 201, 209, 216, 220, 226, 238, 243, 249, 255, 261, 264, 269, 272, 279, 290, 301, 317, 323, 326, 331, 335, 353, 375, 380, 387, 392, 392, 399, 408, 415, 430, 439, 445, 446, 452, 542, 549, 565, 567, 578, 602, 624, 630, 670, 677, 709, 725], "ζ = 3/2": [77, 89, 96, 100, 118, 130, 134, 146, 152, 168, 176, 183, 194, 201, 209, 218, 226, 229, 236, 239, 246, 250, 262, 265, 267, 277, 283, 289, 295, 316, 320, 321, 331, 337, 350, 373, 376, 389, 394, 394, 401, 412, 413, 433, 438, 446, 447, 454, 549, 550, 559, 570, 586, 603, 607, 616, 675, 688, 709, 725]}, "(ζ, ζ, 0)": {"ζ = 0": [0, 0, 0, 105, 112, 112, 159, 160, 185, 186, 186, 191, 199, 216, 219, 219, 227, 227, 234, 236, 245, 251, 259, 259, 266, 269, 291, 291, 292, 320, 324, 325, 342, 342, 344, 362, 380, 390, 392, 399, 404, 404, 417, 429, 436, 441, 441, 453, 546, 562, 568, 568, 585, 590, 595, 621, 621, 667, 706, 729], "ζ = 1/3*": [69, 76, 93, 102, 122, 127, 136, 147, 157, 170, 180, 186, 194, 202, 206, 209, 221, 231, 238, 241, 251, 254, 262, 265, 267, 270, 282, 289, 298, 317, 324, 327, 332, 339, 350, 371, 377, 389, 392, 394, 398, 410, 421, 430, 434, 444, 447, 454, 543, 555, 560, 572, 585, 595, 600, 625, 664, 683, 711, 724], "ζ = 1/2": [77, 89, 96, 100, 118, 130, 134, 146, 152, 168, 176, 183, 194, 201, 209, 218, 226, 229, 236, 239, 246, 250, 262, 265, 267, 277, 283, 289, 295, 316, 320, 321, 331, 337, 350, 373, 376, 389, 394, 394, 401, 412, 413, 433, 438, 446, 447, 454, 549, 550, 559, 570, 586, 603, 607, 616, 675, 688, 709, 725]}, "(0, 0, ζ)": {"ζ = 0": [0, 0, 0, 106, 112, 112, 159, 159, 185, 186, 186, 191, 199, 219, 219, 224, 227, 227, 234, 234, 236, 251, 251, 259, 259, 289, 291, 291, 292, 320, 324, 324, 342, 342, 346, 376, 390, 390, 392, 399, 402, 404, 404, 429, 436, 436, 441, 441, 556, 562, 562, 568, 568, 595, 595, 621, 621, 683, 706, 729], "ζ = 3/4*": [62, 62, 92, 105, 117, 117, 147, 147, 167, 173, 173, 192, 192, 193, 199, 226, 226, 228, 228, 239, 250, 256, 256, 265, 265, 281, 286, 286, 304, 315, 325, 325, 335, 335, 353, 373, 391, 391, 391, 397, 401, 401, 414, 428, 440, 440, 448, 448, 546, 546, 564, 569, 569, 602, 602, 653, 653, 679, 706, 728], "ζ = 3/2": [102, 104, 104, 106, 106, 119, 139, 139, 149, 149, 164, 184, 198, 198, 212, 212, 227, 236, 236, 248, 250, 257, 257, 267, 267, 273, 273, 282, 303, 318, 324, 324, 326, 326, 367, 371, 375, 384, 392, 392, 395, 395, 409, 434, 447, 447, 449, 449, 543, 543, 565, 565, 599, 642, 642, 651, 651, 662, 710, 725]}}, "density_of_states": {"bin_width_cm-1": 40, "percent_of_modes": [0, 2, 6, 6, 8, 10, 12, 6, 8, 9, 8, 5, 0, 4, 6, 3, 3, 2, 2]}, "mean_frequency_cm-1": 342, "mean_frequency_by_element_cm-1": {"Ca": 231, "Ir": 198, "O": 421}, "debye_temperature_of_the_mean_frequency_K": 656, "widest_gap_cm-1": 86, "branch_groups": [{"branches": 29, "range_cm-1": [0, 306], "kinetic_energy_percent": {"Ca": 56, "O": 28, "Ir": 17}}, {"branches": 19, "range_cm-1": [313, 455], "kinetic_energy_percent": {"O": 87}}, {"branches": 10, "range_cm-1": [541, 688], "kinetic_energy_percent": {"O": 94}}, {"branches": 1, "range_cm-1": [706, 712], "kinetic_energy_percent": {"O": 99}}, {"branches": 1, "range_cm-1": [724, 729], "kinetic_energy_percent": {"O": 99}}], "zero_point_energy_meV_per_atom": 63.6, "vibrational_free_energy_meV_per_atom": {"50 K": 63, "100 K": 62, "200 K": 54, "298 K": 38, "600 K": -48, "1000 K": -218}, "vibrational_entropy_J_per_K_mol_atoms": {"50 K": 1.0, "100 K": 4.1, "200 K": 12.1, "298 K": 19.2, "600 K": 34.4, "1000 K": 46.6}, "isochoric_heat_capacity_J_per_K_mol_atoms": {"50 K": 2.3, "100 K": 7.6, "200 K": 15.6, "298 K": 19.5, "600 K": 23.3, "1000 K": 24.3}, "isochoric_specific_heat_at_298_K_J_per_g_K": 0.479, "mean_on_site_force_constant_N_per_m": {"Ca": 142, "Ir": 731, "O": 191}, "rms_displacement_along_one_axis_at_298_K_Å": {"Ca": 0.079, "Ir": 0.06, "O": 0.084}, "rms_displacement_along_one_axis_at_0_K_Å": {"Ca": 0.046, "Ir": 0.027, "O": 0.056}, "rms_displacement_by_axis_at_298_K_Å": {"Ca": {"c": 0.084, "perpendicular to c": 0.076}, "Ir": {"c": 0.063, "perpendicular to c": 0.058}, "O": {"c": 0.088, "perpendicular to c": 0.082}}}, "ground_state": {"method": "r²SCAN", "program": "dft", "energy_above_hull_meV_per_atom": 0, "magnetic_order": "ferrimagnetic"}, "notes_on_the_results": {"notes": ["The optical frequencies at Γ are without the shift of the longitudinal modes, which takes none above the highest.", "The zone's boundary is listed only where a wave doubles the cell. The softest mode there has 51% of its kinetic energy on Ir, 29% on Ca and 20% on O.", "The remaining notes are on the crystal's structure and ground state.", "Its opposed Ir moments are equal, as in an antiferromagnet, and it counts as ferrimagnetic only because no symmetry relates their sites.", "Without a U, the gap in r²SCAN of a compound with moments on an open d shell can be several times too narrow."]}, "run_times": {"this_property": ["r²SCAN single point, 96 runs (spin-polarised): from 14 s (20 atoms, 128 k-points) to 2.1 min (40 atoms, 64 k-points) on 16 vCPUs (AMD EPYC), summing to 1.8 h.", "PBEsol+U single point (20 atoms, 54 k-points, spin-polarised): 13 s on 4 vCPUs (AMD EPYC).", "PBEsol+U single point (20 atoms, 128 k-points, spin-polarised): 9 s on 16 vCPUs (AMD EPYC).", "PBEsol+U relaxation (20 atoms, 81 k-points, spin-polarised, 5 steps): 9 s on 16 vCPUs (AMD EPYC).", "PBEsol+U single point with band energies, 2 runs (20 atoms, 128 k-points, spin-polarised): 18 s (bands at 78 k-points) and 21 s (bands at 29 k-points) on 16 vCPUs (AMD EPYC).", "PBEsol+U DFPT permittivity and Born charges with their ground state (20 atoms, 100 k-points, 360-point k-mesh for the field's response in a reduced basis, spin-polarised): 4.1 min on one H100 GPU.", "phonopy, phonon spectrum and thermal properties from given force constants (20 atoms): 4 s on 4 vCPUs (AMD EPYC).", "phonopy, phonon density of states from given force constants (20 atoms): 3 s on 4 vCPUs (AMD EPYC).", "phonopy, phonon dispersion from given force constants (20 atoms): 1 s on 4 vCPUs (AMD EPYC).", "Together these used 29 vCPU-hours and 4.1 min of an H100."]}}